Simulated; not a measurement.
{"formula": "CuBC4N4", "space_group": "P-43m", "property": "band gap", "method": {"name": "HSE06, without phonons or spin–orbit coupling, but for the values that name the coupling", "program": "dft"}, "notes": ["HSE06's band edges were sought on its k-mesh, at points where the ground state's bands lie at or near their edges, and where its own levels pointed to a narrower gap. So a place that symmetry doesn't fix is usually taken from those bands, and is only rough.", "Coordinates of k are in the reciprocal axes of the conventional cell."], "structure": {"cell": {"a": 5.385}, "sites": [["Cu", "1a", 0, 0, 0], ["B", "1b", 0.5, 0.5, 0.5], ["C", "4e", 0.3303, 0.3303, 0.3303], ["N", "4e", 0.2067, 0.2067, 0.2067]], "relaxed_in": "r²SCAN", "starting_structure": "a measured one from the Crystallography Open Database"}, "values": {"band_gap_eV": 4.83, "gap_type": "indirect", "valence_top_at": "M", "conduction_bottom_at": "near k = (0.16, 0.16, 0.16)", "least_direct_gap_eV": 4.99, "least_direct_gap_at": "near k = (0.34, 0.23, 0)", "band_gap_with_spin_orbit_eV": 4.76}, "ground_state": {"method": "r²SCAN", "program": "dft", "energy_above_hull_meV_per_atom": 492, "band_gap_eV": 3.46, "magnetic_order": "none"}, "notes_on_the_results": {"notes": ["The gap with spin–orbit coupling is HSE06's, less the 0.07 eV that the coupling takes from the gap in r²SCAN on this structure."], "on_the_method": {"known_error": "In our tests on crystals other than halides to which it gave 4 to 6 eV, HSE06 missed 14 measured band gaps by 0.4 eV on average, nearly always too narrow, and 28 edges of absorption by as much, either way."}}, "run_times": {"this_property": ["HSE06 single point with band energies (10 atoms, 32 k-points, bands at 2 k-points): 15 s on 16 vCPUs (AMD EPYC).", "r²SCAN+SOC single point with band energies (10 atoms, 54 k-points, with a search for the band edges over many further k-points): 12 s on 16 vCPUs (AMD EPYC).", "Together these used 7.2 vCPU-minutes.", "Of these, the runs added for a study of the band edges with spin–orbit coupling (methods run: r²SCAN+SOC) used 3.2 vCPU-minutes.", "A calculation may also rest on runs that weren't added for it."]}}